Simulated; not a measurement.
{"formula": "Se", "space_group": "P3_221", "property": "relaxed structure and ground state", "method": {"name": "PBE", "program": "dft", "in_general": "The crystal is relaxed with density functional theory in a plane-wave PAW code, using PBE, a GGA functional, with spin. DFT starts from a learned potential's guess (PET-MAD or PET-OMat) where that lies near the starting structure, and from the starting structure too where the guess goes far. A few collinear magnetic orders are tried wherever a moment survives, and the relaxation keeps the starting symmetry unless such an order lowers it. All this is at 0 K, for perfectly ordered crystals, without zero-point energy, spin–orbit coupling, a Hubbard U or long-range dispersion forces."}, "values": {"volume_Å3_per_atom": 29.88, "density_g_per_cm3": 4.39, "formation_energy_eV_per_atom": 0.0, "band_gap_eV": 1.04, "least_direct_gap_eV": 1.22, "magnetic_order": "none"}, "structure": {"cell": {"a": 4.53, "c": 5.042}, "sites": [["Se", "3a", 0.2184, 0, "2/3"]], "relaxed_in": "PBE", "starting_structure": "a measured one from the Crystallography Open Database", "before_relaxation": {"space_group": "P3_221", "cell": {"a": 4.355, "c": 4.949}, "sites": [["Se", "3a", 0.217, 0, "2/3"]]}}, "measured": ["Measured at an unlisted temperature: a = 4.355 Å and c = 4.949 Å (Wyckoff, Crystal Structures, volume 1, 1963; COD 9008579). The relaxed volume is 10.2% larger. In the measured cell, the relaxed fractional coordinates put every atom within 0.01 Å of its measured place."], "notes_on_the_results": {"notes": ["Relaxed Se: space group P3_221, 3 atoms in the primitive cell, 29.88 Å³ per atom, 4.39 g/cm³", "Neighbours: Se has 2 Se at 2.40 Å (104° apart).", "The strongest bonds, judged by their lengths, form chains, and the shortest contact between those is Se–Se at 3.58 Å.", "Formation energy: 0.000 eV per atom, from trigonal Se (space group P3_121).", "Magnetism: no moments survive from a start with parallel spins.", "Band gap (PBE): 1.04 eV, indirect, from L to H. The least direct gap is 1.22 eV, at a point near k = (0.35, 0.29, 0.5). Here k is in the reciprocal axes of the conventional cell."]}, "run_times": {"this_calculation": ["PBE single point (3 atoms, 5×5×5 k-mesh, spin-polarised): 5 s on 4 vCPUs (Intel Xeon).", "PBE relaxation, 2 runs (3 atoms): 9 s (486 k-points, 2 steps) and 13 s (5×5×5 k-mesh, 8 steps) on 4 vCPUs (Intel Xeon).", "PBE single point with band energies, 6 runs (3 atoms, 5×5×5 k-mesh): from 2 s (bands at 10 k-points) to 6 s (bands at 99 k-points) on 4 vCPUs (Intel Xeon), summing to 20 s.", "Together these used 3.1 vCPU-minutes."]}}